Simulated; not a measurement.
{"subject": "Segregation of Al in place of Ti to the Σ5 (310)[001] symmetric tilt boundary of TiN (rock salt)", "series": ["Guests in place of Ti at the Σ5 (310)[001] symmetric tilt boundary of TiN (rock salt), in which the guest changes", "Al in place of Ti at the grain boundaries of TiN (rock salt), in which the boundary changes"], "method": "Plane-wave PAW r²SCAN in our DFT code, at a cutoff of 510 eV, with no spin–orbit coupling, zero-point energy or entropy. The periodic cell has 152 sites and one guest for every 0.57 nm² of the boundary, 7.9 Å from its images. Its size is fixed, and its second boundary, whose atoms are held, is 13.4 Å away. The learned potential PET-MAD proposed forms at the boundary from 42 starts. r²SCAN relaxed 5 of those forms, mostly the likeliest to be lowest. The perfect crystal, in a cell of 128 sites, was searched likewise. Throughout, the perfect crystal included, the guest replaces one Ti atom. It may prefer another sort of site, which isn't compared here. A guest beside a vacancy wasn't tried, and a large one may lie lower there. Relaxations ran to 0.015 eV/Å, looser than the program's default, on 6 k-points with a Gaussian smearing of 0.25 eV. Each energy is a single point on 36 k-points, at a smearing of 0.15 eV, with a search for lower electronic states, extrapolated to no smearing. In those the program solves a few k-points and interpolates to the rest, which isn't its default, and the search's trials take a coarser mesh. The other cells' meshes are about as dense. The other methods are such single points on r²SCAN's lowest structures, scaled to their own volume of TiN: PBEsol (480 eV, lengths × 0.9931) and RPBE (480 eV, lengths × 1.01). Neighbours are an element's atoms up to 1.25 times as far as its nearest. A segregation energy is a form's energy less that of the guest's lowest form in the perfect crystal, so a negative one means that the boundary binds it. Whether the guest would dissolve or precipitate isn't tested.", "known_errors": "In our tests on 6 cases in conducting compounds, twice the area moved the lowest segregation energy by 0.03 eV on average (3% of the mean size, and at most 0.05 eV), and the change in the work of separation by 0.02 eV on average (2% of the mean size, and at most 0.03 eV). Harder searches on other potentials found a form over 0.05 eV lower, in the bulk or at the boundary, in 1 of 20 random cases, and on the faces in 1 of 20. The wider cells were of NiAl, RuAl and TiN, the searches were in those, ZrN and TaN, and neither had a silicide or an antisite.", "lab_check": "Too few measurements could be compared to pass or fail our segregation energies in conducting compounds. Against the only one, a loosely measured free energy in NiAl, r²SCAN bound the guest too strongly, by 438% of the measured size.", "clean_boundary": {"method": "r²SCAN", "crystal": "rock salt", "sigma": 5, "disorientation_deg": 36.87, "energy_J_m2": 1.994, "excess_volume_A": 0.64, "work_of_separation_J_m2": 2.0, "roomiest_hole_radius_A": 2.1, "roomiest_hole_radius_in_the_bulk_A": 1.83, "repeat_in_coincidence_cells": 1, "found_by": "A search of 609 trials on interatomic potentials, ranked by the learned PET-MAD, varied the grains' slide, the boundary's number of atoms and its repeat, at the crystal's composition. r²SCAN relaxed the lowest candidates, and this is the lowest of those that ended soundly, or the simplest that ties with it. Another form lies within 3% of its energy."}, "in_the_perfect_crystal": [{"form": "in place of Ti", "r²SCAN": {"site_without_the_guest": {"neighbours": "6 N at a mean 2.12 Å", "Voronoi_volume_A3": 9.5}, "guest_to_neighbours_A": {"N": [2.04, 2.04, 2.05, 2.05, 2.05, 2.05]}, "guest_Voronoi_volume_A3": 8.5, "largest_move_of_the_host_A": 0.07, "guest_Bader_charge_e": 2.54}}], "at_the_boundary": [{"form": "in place of Ti, 2.6 Å from the plane (the tightest site)", "such_places_per_nm2": 7.06, "r²SCAN": {"site_without_the_guest": {"neighbours": "6 N at a mean 2.11 Å", "Voronoi_volume_A3": 9.4}, "guest_to_neighbours_A": {"N": [1.97, 2.0, 2.06, 2.06, 2.11, 2.16]}, "guest_Voronoi_volume_A3": 8.7, "largest_move_of_the_host_A": 0.06, "guest_Bader_charge_e": 2.54, "segregation_energy_eV": -0.04}}, {"form": "in place of Ti, 1.1 Å from the plane", "such_places_per_nm2": 7.06, "r²SCAN": {"site_without_the_guest": {"neighbours": "6 N at a mean 2.16 Å", "Voronoi_volume_A3": 10.3}, "guest_to_neighbours_A": {"N": [1.99, 2.02, 2.06, 2.06, 2.16, 2.45]}, "guest_Voronoi_volume_A3": 9.7, "largest_move_of_the_host_A": 0.1, "guest_Bader_charge_e": 2.53, "segregation_energy_eV": 0.08}}, {"form": "in place of Ti, 2.1 Å from the plane", "such_places_per_nm2": 7.06, "r²SCAN": {"site_without_the_guest": {"neighbours": "5 N at a mean 2.08 Å", "Voronoi_volume_A3": 10.8}, "guest_to_neighbours_A": {"N": [1.94, 2.02, 2.02, 2.07, 2.07]}, "guest_Voronoi_volume_A3": 10.1, "largest_move_of_the_host_A": 0.09, "guest_Bader_charge_e": 2.33, "segregation_energy_eV": 0.18}}, {"form": "in place of Ti, 3.3 Å from the plane", "such_places_per_nm2": 7.06, "r²SCAN": {"site_without_the_guest": {"neighbours": "6 N at a mean 2.15 Å and 12 Ti at a mean 3.02 Å", "Voronoi_volume_A3": 9.8}, "guest_to_neighbours_A": {"N": [2.04, 2.05, 2.05, 2.05, 2.06, 2.17]}, "guest_Voronoi_volume_A3": 8.9, "largest_move_of_the_host_A": 0.1, "guest_Bader_charge_e": 2.53, "segregation_energy_eV": 0.33}}, {"form": "in place of Ti, 0.7 Å from the plane (the roomiest site)", "such_places_per_nm2": 7.06, "r²SCAN": {"site_without_the_guest": {"neighbours": "5 N at a mean 2.13 Å", "Voronoi_volume_A3": 11.5}, "guest_to_neighbours_A": {"N": [1.96, 2.02, 2.05, 2.05, 2.19]}, "guest_Voronoi_volume_A3": 10.5, "largest_move_of_the_host_A": 0.12, "guest_Bader_charge_e": 2.47, "segregation_energy_eV": 0.47}}], "lowest_form": {"segregation_energy_eV": {"r²SCAN": -0.04, "PBEsol": -0.06, "RPBE": -0.05}, "agreement": "In PBEsol the boundary binds the guest. In r²SCAN and RPBE the value is within 0.05 eV of zero. They span 0.02 eV, or 33% of the largest.", "second_code": "On the same structures and the relaxations' k-points, VASP's r²SCAN differs from our DFT code's by +0.003 eV."}, "cohesion": {"method": "The cell is parted at the weakest cut that was found for the clean boundary (others may be as weak) by 13 Å of vacuum, with a dipole correction, and relaxed. The change in the work of separation is the guest's energy on the faces less that in its lowest form at the boundary (Rice and Wang's measure), so a positive one strengthens it and a negative one embrittles it. This is ideal brittle parting, with no plasticity, and it matters only as far as the guest gathers there. r²SCAN relaxed 5 of the potential's forms on the faces.", "lab_check": "Too few measurements could be compared to pass or fail our changes to cohesion in conducting compounds. r²SCAN had the right sign for 0 of 2 guests that mechanical tests find to strengthen NiAl's boundaries, or for 2 of 2 with the guest left where the cut finds it. No other compound was checked.", "with_the_guest_in_its_lowest_form_on_or_just_under_either_face": {"form": "in place of Ti, 0.8 Å beneath the outermost plane of a face that ends in N and Ti, though open to the vacuum", "r²SCAN": {"site_without_the_guest": {"neighbours": "5 N at a mean 2.06 Å"}, "guest_to_neighbours_A": {"N": [1.94, 1.94, 1.95, 2.09, 2.09]}, "largest_move_of_the_host_A": 0.11, "guest_Bader_charge_e": 2.51, "change_in_work_function_eV": -0.01, "segregation_energy_eV": -0.07}, "change_in_work_of_separation_eV_per_guest": {"r²SCAN": -0.02, "PBEsol": 0.03, "RPBE": 0.06}, "at_this_coverage": {"r²SCAN": {"J_m2": -0.01, "percent_of_the_clean_work": -0.3}}, "agreement": "In RPBE it raises the work of separation of the boundary. In r²SCAN and PBEsol the value is within 0.05 eV of zero. They span 0.08 eV, or 133% of the largest."}, "with_the_guest_left_where_that_cut_finds_it": "That cut misses the guest, which stays 1.8 Å under a face."}, "structure": {"about": "The lowest form at the boundary, relaxed in r²SCAN, in Å, from the guest outwards. The boundary is normal to z.", "cell": [[4.232, 6.692, 0.0], [-4.232, 6.692, 0.0], [0.0, 0.0, 26.702]], "atoms": "Al 0.00 0.00 0.00; N 0.00 0.71 1.84; N 0.00 -1.95 0.41; N 2.06 0.03 -0.05; N -2.06 0.03 -0.05; N 0.00 1.99 -0.73; N 0.00 -0.62 -2.07; Ti -2.15 0.80 1.85; Ti 2.15 0.80 1.85; Ti -2.14 -2.04 0.38; Ti 2.14 -2.04 0.38; Ti 2.13 2.03 -0.76; Ti -2.13 2.03 -0.76; Ti 2.13 -0.61 -2.11; Ti -2.13 -0.61 -2.11; Ti 0.00 -2.67 -1.51; Ti 0.00 1.34 -2.80; Ti 0.00 2.89 1.44; Ti 0.00 -0.40 3.54; N 2.12 -2.66 -1.49; N -2.12 -2.66 -1.49; N 2.12 1.37 -2.79; N -2.12 1.37 -2.79; N -2.13 2.81 1.35; N 2.13 2.81 1.35; Ti 0.00 -3.72 1.46; N 0.00 -2.62 3.18; Ti 0.00 4.01 -1.52; N 2.11 -0.55 3.70; N -2.11 -0.55 3.70; Ti 0.00 -1.32 -4.14; Ti 2.13 -2.58 3.22; Ti -2.13 -2.58 3.22; N 0.00 -4.66 -0.75; N 0.00 4.70 0.42; N 0.00 1.33 4.63; N 0.00 -3.33 -3.49; N 0.00 0.70 -4.78; N 2.11 -1.32 -4.14; N -2.11 -1.32 -4.14; N 0.00 3.35 -3.49; N 0.00 4.07 3.17; Ti 2.12 -3.32 -3.45; Ti -2.12 -3.32 -3.45; Ti 2.11 1.30 4.68; Ti -2.12 1.30 4.68; Ti -2.11 0.68 -4.82; Ti 2.11 0.68 -4.82; N 0.00 -1.32 5.83; Ti 0.00 -5.34 -2.82; Ti 0.00 2.71 -5.46; Ti 0.00 -3.34 5.10; Ti 0.00 3.35 5.10; N 0.00 -5.96 1.88; Ti 2.11 -1.33 5.82; Ti -2.11 -1.33 5.82; N 0.00 6.06 -2.12; N 2.12 -3.33 5.11; N -2.12 -3.33 5.11; N -2.12 2.69 -5.49; N 2.12 2.69 -5.49; N 0.00 -2.00 -6.16; Ti 0.00 0.65 6.58; Ti 0.00 -6.68 -0.06; Ti 0.00 -3.98 -5.45; Ti 0.00 0.04 -6.75; Ti 0.00 5.38 -4.13; Ti -2.12 -2.03 -6.17; Ti 2.12 -2.03 -6.17; N 2.12 0.68 6.55; N -2.12 0.68 6.55; N 0.00 -5.35 4.64; N 2.12 0.02 -6.79; N -2.12 0.02 -6.79; Ti 0.00 6.27 3.60; N 0.00 -5.99 -4.79; N 0.00 2.70 7.18; N 0.00 4.69 -6.16; N 0.00 2.02 -7.53; N 0.00 5.37 5.81; Ti 2.11 2.73 7.17; Ti -2.11 2.73 7.17; Ti -2.12 2.03 -7.52; Ti 2.12 2.03 -7.52; Ti 0.00 -2.01 7.89; N 0.00 -3.99 7.19; N 2.12 -1.98 7.85; N -2.12 -1.98 7.85; N 0.00 0.00 8.56; Ti 0.00 -2.65 -8.23; N 0.00 -0.64 -8.70; Ti 2.12 0.02 8.52; Ti -2.12 0.02 8.52; N 0.00 -4.67 -7.53; N -2.12 -2.66 -8.23; N 2.12 -2.66 -8.23; Ti 0.00 -6.03 6.58; Ti 2.11 -0.61 -8.66; Ti -2.11 -0.61 -8.66; Ti 0.00 4.68 7.88; Ti 0.00 4.04 -8.24; Ti 0.00 2.02 9.20; Ti 0.00 -6.65 -6.76; N 2.12 2.02 9.21; N -2.12 2.02 9.21; Ti 0.00 1.11 -9.76; N -2.12 1.25 -9.64; N 2.12 1.25 -9.64; N 0.00 -2.65 9.86; Ti 0.00 -4.67 9.21; Ti 2.12 -2.67 9.89; Ti -2.12 -2.67 9.89; Ti 0.00 -0.64 10.53; N 0.00 6.05 -8.70; N 0.00 4.04 9.85; N 0.00 3.32 -10.17; N 0.00 -3.37 -10.17; N 2.12 -0.67 10.56; N -2.12 -0.67 10.56; Ti -2.12 3.27 -10.13; Ti 2.12 3.27 -10.13; N 0.00 -6.69 8.56; Ti 0.00 -5.58 -9.76; N 0.00 1.34 11.23; N 0.00 -0.03 -11.46; Ti 2.12 1.31 11.24; Ti -2.12 1.31 11.24; Ti -2.12 -0.08 -11.50; Ti 2.12 -0.08 -11.50; Ti 0.00 -2.23 -11.88; Ti 0.00 6.05 10.52; Ti 0.00 -3.31 11.83; Ti 0.00 3.39 11.83; N -2.12 -2.10 -12.00; N 2.12 -2.10 -12.00; N 0.00 -5.35 11.23; N 2.12 -3.33 11.86; N -2.12 -3.33 11.86; N 0.00 -1.33 12.60; Ti 0.00 4.46 -11.88; Ti -2.12 -1.32 12.59; Ti 2.12 -1.32 12.59; N 0.00 2.70 -12.93; N 0.00 6.66 -11.46; Ti 0.00 0.69 13.31; Ti -2.12 2.74 -12.97; Ti 2.12 2.74 -12.97; N -2.12 0.68 13.30; N 2.12 0.68 13.30; N 0.00 -3.99 -12.93; N 0.00 5.36 12.60; Ti 0.00 -6.00 13.31"}, "run_times": ["relaxations with the learned potential PET-MAD, which propose the guest's sites, 3 runs (128 to 152 atoms): 62 to 126 s each on 16 vCPUs (AMD EPYC, Intel Xeon).", "r²SCAN relaxation in our DFT code, 16 runs (128 to 152 atoms): 115 to 738 s each on 8 vCPUs (AMD EPYC, AMD EPYC 9755, Intel Xeon 6975P-C).", "r²SCAN single point, with a search for lower electronic states, in our DFT code, 6 runs (128 to 152 atoms): 31 to 51 s each on one H200.", "r²SCAN single point, with a search for lower electronic states, in our DFT code, 4 runs (128 to 152 atoms): 32 to 60 s each on one H100.", "PBEsol stresses of the perfect crystal, for its lattice, in our DFT code (2 atoms): 5 s on 16 vCPUs (AMD EPYC).", "PBEsol single point, with a search for lower electronic states, in our DFT code, 4 runs (128 to 152 atoms): 20 to 27 s each on one H200.", "RPBE stresses of the perfect crystal, for its lattice, in our DFT code (2 atoms): 5 s on 16 vCPUs (AMD EPYC).", "RPBE single point, with a search for lower electronic states, in our DFT code, 4 runs (128 to 152 atoms): 20 to 25 s each on one H200.", "r²SCAN single point, with a search for lower electronic states, in our DFT code (152 atoms): 889 s on 16 vCPUs (AMD EPYC).", "PBEsol single point, with a search for lower electronic states, in our DFT code, 2 runs (152 atoms): 33 to 35 s each on one H100.", "PBEsol single point, with a search for lower electronic states, in our DFT code (152 atoms): 526 s on 16 vCPUs (AMD EPYC).", "RPBE single point, with a search for lower electronic states, in our DFT code, 2 runs (152 atoms): 29 to 30 s each on one H100.", "RPBE single point, with a search for lower electronic states, in our DFT code (152 atoms): 501 s on 16 vCPUs (AMD EPYC)."]}